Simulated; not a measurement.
{"formula": "Li2NiMn3O8", "space_group": "P4_332", "property": "refractive index and optical absorption", "method": {"name": "r²SCAN+U by independent particles, moved to HSE06's gap, without excitons, local fields, phonons or spin–orbit coupling", "program": "dft", "known_error": "We have no test on magnets, and in our tests on 54 other crystals with direct gaps over 1.2 eV, it missed the refractive index measured below the gap by 3% on average."}, "notes": ["In a magnet one shift for all transitions is crude, and those within an ion's own shell, which colour many such crystals, are missing.", "The onsets share the error of HSE06's gap. In our tests on 44 magnetic insulators of 3d metals, HSE06 missed the measured gap, mostly an edge of absorption, by 0.7 eV on average, and was usually too wide.", "Coordinates of k are in the reciprocal axes of the conventional cell.", "The remaining notes are on the crystal's structure and ground state.", "In our tests on oxides, the gap in r²SCAN with a U missed measured ones by 0.5 eV on average, and was about as often too wide as too narrow.", "r²SCAN+U can choose the wrong magnetic order, or give one to a crystal that really has none."], "values": {"refractive_index_at_long_wavelengths": 2.3, "electronic_permittivity": 5.27, "refractive_index_at_589_nm": 2.42, "abbe_number": 13, "onset_of_direct_absorption_at_1_per_μm_eV": 3.59, "onset_above_band_gap_eV": 0.45, "onset_of_direct_absorption_at_10_per_μm_eV": 3.77, "direct_absorption_at_589_nm_per_μm": 0, "efficiency_of_an_ideal_solar_cell_0.5_μm_thick_by_direct_absorption_percent": 0.8}, "structure": {"cell": {"a": 8.17}, "sites": [["Li", "8c", 0.5036, 0.5036, 0.5036], ["Ni", "4a", 0.125, 0.125, 0.125], ["Mn", "12d", 0.125, 0.6207, 0.6293], ["O", "8c", 0.3655, 0.3655, 0.3655], ["O", "24e", 0.1, 0.8745, 0.1073]], "relaxed_in": "r²SCAN+U (U = 2.4 eV on Ni and 1.7 eV on Mn)", "starting_structure": "a calculated one from the Materials Project"}, "ground_state": {"method": "r²SCAN+U", "program": "dft", "energy_above_hull_meV_per_atom": 0, "magnetic_order": "ferrimagnetic"}, "notes_on_the_results": {"notes": ["Every transition is moved up by 0.96 eV, which makes the least direct gap 3.56 eV, as in HSE06. The band gap in HSE06 is 3.14 eV, and without a phonon or the flip of a spin nothing is absorbed between the two.", "The transition across r²SCAN+U's least direct gap, at a point near k = (0.04, 0.04, 0.01), is weak: its Kane energy 2|p|²/m is 0.59 eV, as a mean over polarisations. Several states lie at each end, and the Kane energy is summed over those at one end. The first transition at that point whose mean Kane energy is 1 eV or more lies 0.35 eV higher.", "Up to 11 eV, the mean ε₂, smoothed by 0.1 eV, has peaks of 6.8 at 4.4 eV, 7.8 at 5.5 eV and 6.9 at 6.9 eV.", "Sunlight (AM1.5G) offers 1.2 mA/cm² above the band gap of 3.14 eV, of which a film 500 nm thick on a mirror, with no reflection at its front, absorbs 0.3 by direct transitions. With only the radiative loss of a perfect absorber with that gap, a film's efficiency would be 0.8%."]}, "run_times": {"this_property": ["HSE06 single point with band energies (56 atoms, 2×2×2 k-mesh, bands at 2 k-points, spin-polarised): 1.8 min on 32 vCPUs (Intel Xeon).", "r²SCAN+U single point with independent-particle optics (56 atoms, 5×5×5 k-mesh, 462 bands, k·p interpolation between the k-points, spin-polarised): 2.5 min on 16 vCPUs (AMD EPYC).", "r²SCAN+U single point with independent-particle optics (56 atoms, 5×5×5 k-mesh, 1 k-point for the optics, 158 empty bands, spin-polarised): 2.5 min on 16 vCPUs (AMD EPYC).", "Together these used 2.3 vCPU-hours."]}}